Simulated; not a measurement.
{"formula": "Dy2S3", "space_group": "Pnma", "property": "the gap and the moments in a hybrid functional", "method": {"name": "a hybrid functional, starting from the crystal as relaxed in r²SCAN", "program": "dft", "settings": {"hybrid": "r2SCANh"}, "run_in": "r²SCANh", "as_run": ["The DFT code calculated the crystal as relaxed in r²SCAN, with no atom moved, in r²SCANh, which has 10% exact exchange at every range, with the rest of exchange and correlation from r²SCAN."], "in_general": "Bands and any moments are made self-consistent in the hybrid from the ground state's magnetic order, with atoms held and without spin–orbit coupling. The less a crystal screens, the more exact exchange it needs. In our tests against 125 nonmagnetic solids' measured gaps, HSE06 was mostly nearer where PBE0 gave under 5 eV, which averaged 0.5 too wide. PBE0 was nearer above. Beyond 6.5 eV both fell short. The DFT code gives the levels and the moments, and our own scripts find the band edges among them.", "caveats": ["The 4f electrons of Dy are held in the core, so these bands lack their levels, some of which may really lie inside a gap.", "Our PAW files hold the 4f electrons of Dy in the core, as those of a trivalent ion, so its 4f moments and levels are left out unless a method treats that shell by name."]}, "notes": ["The DFT code calculated the crystal as relaxed in r²SCAN, with no atom moved, in r²SCANh, which has 10% exact exchange at every range, with the rest of exchange and correlation from r²SCAN.", "The 4f electrons of Dy are held in the core, so these bands lack their levels, some of which may really lie inside a gap."], "structure": {"cell": {"a": 7.303, "b": 3.876, "c": 15.158}, "sites": [["Dy", "4c", 0.1392, 0.25, 0.2049], ["Dy", "4c", 0.2661, 0.25, 0.9575], ["S", "4c", 0.0105, 0.25, 0.3927], ["S", "4c", 0.1521, 0.25, 0.7816], ["S", "4c", 0.377, 0.25, 0.5679]], "relaxed_in": "r²SCAN", "starting_structure": "a measured one from the Crystallography Open Database"}, "values": {"band_gap_by_r²SCANh_in_eV": 1.56}, "notes_on_the_results": {"notes": ["Band gap (r²SCANh): 1.56 eV, indirect, from a point near k = (0.4, 0, 0) to Γ. The least direct gap is 1.59 eV, at Γ. r²SCAN's own gap is 1.03 eV, and its least direct gap is 1.07 eV. Here k is in the reciprocal axes of the conventional cell."]}, "run_times": {"this_calculation": ["r²SCANh single point with band energies (20 atoms, 32 k-points, bands at 4 k-points): 1.9 min on 32 vCPUs (AMD EPYC)."]}}